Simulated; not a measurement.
{"formula": "CaB4S7", "space_group": "Pmn2_1", "property": "relaxed structure and formation energy", "method": {"name": "r²SCAN", "program": "dft", "known_error": "On compounds other than oxides and halides in our tests, it missed measured formation enthalpies by 0.06 eV per atom and volumes by 1.6% on average. Its competing phases and elements may have used any of our builds. Put on one zero, their energies agreed within 0.13 meV per atom in nine of ten, but about one magnetic run in fifty ended in another state."}, "notes": ["The hull is built from a list of measured and predicted phases of these elements, in the same method. Most of those were relaxed by a learned potential and then loosely by DFT, which in a few left the potential's cell as it was.", "A label such as B1 counts that element's sites, in the structure's order.", "The formation energy is relative to fcc Ca, α-rhombohedral B and orthorhombic S₈.", "Our list of phases has no other structure of this formula, so none was compared.", "The gap in r²SCAN is typically 20 to 30% too narrow, by our tests."], "values": {"formation_energy_eV_per_atom": -0.783, "energy_above_hull_meV_per_atom": 43, "cohesive_energy_eV_per_atom": 4.74, "band_gap_eV": 3.09, "gap_is_direct": false, "least_direct_gap_eV": 3.14, "density_g_per_cm3": 2.69, "volume_Å3_per_atom": 15.81, "magnetic_order": "none", "dimensions_of_bonding": 3, "is_polar": true, "nearest_neighbours_Å": {"B–S": 1.9, "Ca–S": 2.94}, "neighbours": {"Ca": "12 S at 2.94 to 3.46 Å [CaS₁₂ anticuboctahedron]", "B1 and B2": "4 S at 1.90 to 2.00 Å", "S1 and S2": "2 B at 1.90 to 1.92 Å (113 to 114° apart) and 2 Ca at 3.10 to 3.38 Å", "S3": "2 B at 1.90 and 1.92 Å (113° apart) and 2 Ca at 2.94 and 3.46 Å", "S4": "3 B (1 at 1.94, 1 at 1.95 and 1 at 2.00 Å) and 1 Ca at 3.42 Å"}, "shortest_distances_of_other_pairs_Å": {"Ca–B": 3.68}, "lowest_mixture_of_other_formulas": [{"formula": "B2S3", "space_group": "Cm", "share_of_atoms": 0.833, "formation_energy_eV_per_atom": -0.5, "structure_is_from": "our own calculations"}, {"formula": "CaS", "space_group": "Fm-3m", "share_of_atoms": 0.167, "formation_energy_eV_per_atom": -2.461, "structure_is_from": "the Materials Project"}], "energy_above_that_mixture_meV_per_atom": 43}, "structure": {"cell": {"a": 13.165, "b": 5.469, "c": 5.27}, "sites": [["Ca", "2a", 0, 0.1569, 0], ["B", "4b", 0.1228, 0.6694, 0.3721], ["B", "4b", 0.2475, 0.1744, 0.389], ["S", "2a", 0, 0.8238, 0.4878], ["S", "4b", 0.1232, 0.3328, 0.4668], ["S", "4b", 0.1255, 0.7124, 1.0106], ["S", "4b", 0.2402, 0.8385, 0.5111]], "relaxed_in": "r²SCAN", "before_relaxation": {"source": "a calculated one from the Alexandria database", "space_group": "Pmn2_1", "cell": {"a": 13.211, "b": 5.489, "c": 5.286}, "sites": [["Ca", "2a", 0, 0.1543, 0], ["B", "4b", 0.1229, 0.6695, 0.3598], ["B", "4b", 0.2475, 0.1738, 0.3769], ["S", "2a", 0, 0.8232, 0.4752], ["S", "4b", 0.1235, 0.3332, 0.4543], ["S", "4b", 0.1255, 0.7141, 0.9988], ["S", "4b", 0.2401, 0.8387, 0.499]]}}, "notes_on_the_results": {"notes": ["DFT reaches this structure both by itself and after a learned potential has taken the relaxation's first steps. No distortion of lower symmetry was looked for, except any that an order of spins or orbitals brings, so the crystal may be unstable against one.", "Through its 12 S, Ca shares faces with 2 Ca, edges with 2 Ca and 8 B, and corners with 10 B. Through its 4 S, B1 shares edges with 2 Ca, and corners with 3 Ca and 5 B (B–S–B 111 to 115°). Through its 4 S, B2 shares edges with 2 Ca, and corners with 2 Ca and 6 B (B–S–B 111 to 115°).", "No moments survive from a start with parallel spins.", "The band gap is indirect, from the zone-boundary point k = (0.5, 0, 0.5) to Γ. The least direct gap lies at Γ. Here k is in the reciprocal axes of the conventional cell."]}, "run_times": {"relaxation_and_ground_state": ["The learned potential PET-MAD, first guess at the structure, which DFT may not use (24 atoms): 21 s on 4 vCPUs (AMD EPYC).", "r²SCAN single point, 3 runs (24 atoms): from 31 s (100 k-points) to 33 s (36 k-points, spin-polarised) on 4 vCPUs (AMD EPYC), summing to 97 s.", "r²SCAN relaxation (24 atoms, 36 k-points, 7 steps): 15 s on 16 vCPUs (AMD EPYC).", "r²SCAN relaxation (24 atoms, 18 k-points, 4 steps): 22 s on 4 vCPUs (AMD EPYC).", "r²SCAN single point with band energies, 2 runs (24 atoms, 36 k-points): 14 s (bands at 39 k-points) and 15 s (bands at 20 k-points) on 16 vCPUs (AMD EPYC).", "r²SCAN single point with band energies, 2 runs (24 atoms, 36 k-points): 21 s (bands at 7 k-points) and 21 s (bands at 5 k-points) on 4 vCPUs (AMD EPYC).", "Together these used 24 vCPU-minutes."]}}